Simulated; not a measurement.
{"formula": "Cs2Ba2(CO3)3", "space_group": "I2_13", "property": "refractive index and optical absorption", "method": {"name": "r²SCAN by independent particles, moved to HSE06's gap, without excitons, local fields, phonons or spin–orbit coupling", "program": "dft", "known_error": "In our tests on 54 crystals with direct gaps over 1.2 eV, it missed the refractive index measured below the gap by 3% on average, while Abbe numbers were about a quarter too high, and absorption near the edge was often only half the measured."}, "notes": ["The onsets share the error of HSE06's gap. In our tests on 19 crystals other than halides to which it gave over 6 eV, HSE06 missed the measured gap, mostly an edge of absorption, by 0.65 eV on average, and was usually too narrow.", "Coordinates of k are in the reciprocal axes of the conventional cell.", "The remaining notes are on the crystal's structure and ground state.", "The gap in r²SCAN is typically 20 to 30% too narrow, by our tests."], "values": {"refractive_index_at_long_wavelengths": 1.64, "electronic_permittivity": 2.69, "refractive_index_at_589_nm": 1.65, "abbe_number": 60, "onset_of_direct_absorption_at_1_per_μm_eV": 6.53, "onset_above_band_gap_eV": 0.28, "onset_of_direct_absorption_at_10_per_μm_eV": 7.59, "direct_absorption_at_589_nm_per_μm": 0, "efficiency_of_an_ideal_solar_cell_0.5_μm_thick_by_direct_absorption_percent": 0.0}, "structure": {"cell": {"a": 10.364}, "sites": [["Cs", "8a", 0.0594, 0.0594, 0.0594], ["Ba", "8a", 0.2902, 0.2902, 0.2902], ["C", "12b", 0.4103, 0, 0.25], ["O", "12b", 0.2851, 0, 0.25], ["O", "24c", 0.0283, 0.1065, 0.7672]], "relaxed_in": "r²SCAN", "starting_structure": "a calculated one from the Materials Project"}, "ground_state": {"method": "r²SCAN", "program": "dft", "energy_above_hull_meV_per_atom": 0, "magnetic_order": "none"}, "notes_on_the_results": {"notes": ["Every transition is moved up by 1.13 eV, which makes the least direct gap 6.29 eV, as in HSE06. The band gap in HSE06 is 6.25 eV, and without phonons nothing is absorbed between the two.", "The transition across r²SCAN's least direct gap, at a point near k = (0.93, 0, 0), is weak: its Kane energy 2|p|²/m is 0.07 eV, as a mean over polarisations. Several states lie at each end, and the Kane energy is summed over those at one end. The first transition at that point whose mean Kane energy is 1 eV or more lies 1.46 eV higher.", "Up to 13 eV, the mean ε₂, smoothed, has a peak of 3.2 at 8.7 eV."]}, "run_times": {"this_property": ["HSE06 single point with band energies (32 atoms, 3×3×3 k-mesh, bands at 5 k-points): 88 s on 16 vCPUs (AMD EPYC).", "r²SCAN single point with independent-particle optics, 2 runs (32 atoms, 32 k-points): 44 s (1 k-point for the optics, 87 empty bands) and 17 min (131 empty bands) on 4 vCPUs (AMD EPYC).", "Together these used 95 vCPU-minutes."]}}